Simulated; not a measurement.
{"formula": "Ba3AgBi2O9", "space_group": "P-3m1", "property": "Bader charges", "method": {"name": "r²SCAN, with Bader's analysis of the density", "program": "our DFT code", "known_error": "In our tests on over 100 crystals, our DFT code's and VASP's mean charges of an element differed by 0.01 e in the median, and by about 0.3 e at most, in perchlorates, where our DFT code's match a calculation with all the electrons."}, "notes": ["Sites are numbered by element in the order of the structure's list, and are given only where an element's atoms differ by 0.05 e or more.", "A Bader charge is not an oxidation state: in a salt it's usually smaller, and in an alloy it also counts how the atoms share the space.", "Our own script averages the atoms' charges, and gives any maximum of the density on a bond between two like atoms of a non-metal or metalloid to those atoms.", "Electrons between the atoms, as in an electride, count as an atom's unless the density has a maximum there.", "The values leave out spin–orbit coupling."], "caution": "The crystal's structure or ground state is in some doubt; see the notes after the results.", "structure": {"cell": {"a": 6.019, "c": 7.412}, "sites": [["Ag", "1a", 0, 0, 0], ["Ba", "1b", 0, 0, 0.5], ["Ba", "2d", "1/3", "2/3", 0.1546], ["Bi", "2d", "1/3", "2/3", 0.6713], ["O", "3f", 0.5, 0, 0.5], ["O", "6i", 0.1674, 0.8326, 0.8314]], "relaxed_in": "r²SCAN", "starting_structure": "a calculated one from the Alexandria database"}, "values": {"mean_charges_e": {"Ag": 1.22, "Ba": 1.61, "Bi": 2.42, "O": -1.21}, "charges_of_unlike_sites_e": {"O1": -1.26, "O2": -1.19}, "mean_basin_volumes_Å3": {"Ag": 12.5, "Ba": 23.4, "Bi": 12.8, "O": 13.8}}, "ground_state": {"method": "r²SCAN", "program": "our DFT code", "energy_above_hull_meV_per_atom": 25, "magnetic_order": "none"}, "notes_on_the_results": {"notes": ["The remaining notes are on the crystal's structure and ground state.", "By the formula's charges, there are holes on its Ag or its anions, which r²SCAN may spread too far. So the real crystal may have moments or a gap, as most other salts with such holes do in our calculations."]}, "run_times": {"this_property": ["Our DFT code, r²SCAN single point with Bader charges (15 atoms, 448 k-points): 12 s on 16 vCPUs (AMD EPYC)."]}}